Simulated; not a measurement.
{"formula": "Ta5Nb4Fe", "space_group": "P4/mmm", "property": "orbital make-up of the electronic states", "method": {"name": "r²SCAN, with Löwdin's projections of the states", "program": "our DFT code", "known_error": "In our tests on 61 crystals, our DFT code and VASP agreed within 0.05 eV on a centre and 1 point on a share nine times in ten, but another choice of orbitals often changes a share by 10 to 60% of itself, and typically moves a centre by 0.1 eV, or by 0.3 for an early metal's d and 0.7 for a metal's p."}, "notes": ["Our DFT code projects the states on free atoms' orbitals, made orthogonal by Löwdin's method, and our own script averages over energy, so counts and shares are approximate.", "A shell's centre is the mean energy of the middle 80% of its filled states, over all its element's atoms, and its marks are the means around their 10% and 90% points. Its count includes its share of the bonds, so a formally empty shell has one too.", "Energies are from the Fermi level, and states are counted down to −12 eV, or −17 for Ta 5d and Nb 4d. A shell may have gaps between its marks, so its centre is a mean and needn't be a level. Weight in a distant band can pull a mark far out, and the centre too.", "Densities of states are of both spins, and are converged to about 5%, except beside narrow peaks and in dips. Those at the Fermi level are averaged over about 0.1 eV, so beside a steep edge they take in its tail.", "The rest of the states lies in shells that aren't named, such as most elements' outer s, or in no orbital, as between the atoms. Most metals' empty p shells aren't projected on, so their neighbours' counts and shares take in part of that weight.", "These states are calculated without spin–orbit coupling, which would split Ta 5d.", "The remaining notes are on the crystal's structure and ground state.", "r²SCAN puts the magnetic metals Cr, Fe and Co too low in energy beside many of their compounds, so one that has been made can seem unstable, most of all where that element is among its competing phases.", "r²SCAN can give a metal moments that are too large, or that the real one lacks, and can choose the wrong order."], "caution": "The crystal's structure or ground state is in some doubt; see the notes after the results.", "structure": {"cell": {"a": 3.256, "c": 16.347}, "sites": [["Ta", "1a", 0, 0, 0], ["Ta", "2g", 0, 0, 0.2067], ["Ta", "2g", 0, 0, 0.4095], ["Nb", "2h", 0.5, 0.5, 0.1026], ["Nb", "2h", 0.5, 0.5, 0.3071], ["Fe", "1d", 0.5, 0.5, 0.5]], "relaxed_in": "r²SCAN", "starting_structure": "a calculated one from the Alexandria database"}, "values": {"filled_shells": {"Ta 5d": {"electrons_per_atom": 4.0, "centre_eV": -1.82, "lower_mark_eV": -3.7, "upper_mark_eV": -0.3}, "Nb 4d": {"electrons_per_atom": 4.3, "centre_eV": -1.76, "lower_mark_eV": -3.7, "upper_mark_eV": -0.3}, "Fe 3d": {"electrons_per_atom": 6.8, "centre_eV": -2.11, "lower_mark_eV": -3.7, "upper_mark_eV": -0.6}}, "states_at_the_fermi_level_per_eV_per_atom": 1.15, "mean_states_per_eV_per_atom_in_ranges_from_the_fermi_level": {"−1.5 to 0 eV": 1.42, "−0.3 to 0 eV": 1.32, "0 to 0.3 eV": 1.0, "0 to 1.5 eV": 0.65}, "shares_at_the_fermi_level_percent": {"Ta 5d": 41, "Nb 4d": 38, "Fe 3d": 6, "the rest": 15}, "states_at_the_fermi_level_per_eV_per_atom_of_its_element": {"Ta 5d": 0.95, "Nb 4d": 1.1, "Fe 3d": 0.66}}, "ground_state": {"method": "r²SCAN", "program": "our DFT code", "energy_above_hull_meV_per_atom": 38, "magnetic_order": "antiferromagnetic", "kind_of_order_is_decided_in_this_method": false}, "notes_on_the_results": {"notes": ["Within 1.5 eV of the Fermi level the density of states, per eV and atom and averaged over about 0.1 eV, is highest (1.72) at −1.40 eV. It stays above half of that from −1.98 to +0.28 eV, which reaches beyond those 1.5 eV. Within 1.5 eV of the Fermi level it is lowest (0.40) at +1.10 eV.", "The remaining notes are on the crystal's structure and ground state.", "The magnetic order is undecided, since the lowest states are too close to rank with confidence."]}, "run_times": {"this_property": ["Our DFT code, r²SCAN single point with density of states (20 atoms, 363 k-points, 1,200-point k-mesh for the density of states, spin-polarised): 82 s on 16 vCPUs (AMD EPYC)."]}}